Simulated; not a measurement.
{"formula": "HgBiSb", "space_group": "P2_1/m", "property": "electric field gradients and quadrupole couplings", "method": {"name": "r²SCAN+rVV10", "program": "dft", "known_error": "These runs use's own PAW data, which differ from the ground state's."}, "notes": ["Spin–orbit coupling is left out, which can move the gradients at and beside Hg, Bi and Sb. In our tests it moved some heavy elements' by next to nothing, and Bi's in Bi₂Se₃ by over half.", "We haven't compared a gradient at Hg with measurement, so the known error doesn't cover it."], "caution": "Some of these results are doubtful; see the notes after them.", "values": {"sites": {"Hg": {"Vzz_1e21_V_per_m2": -4.95, "asymmetry": 0.18, "isotope": "201Hg", "quadrupole_coupling_size_MHz": 46.3, "highest_NQR_line_MHz": 23.3}, "Bi": {"Vzz_1e21_V_per_m2": 10.5, "asymmetry": 0.12, "Vzz_axis": "towards a neighbouring Sb", "isotope": "209Bi", "quadrupole_coupling_size_MHz": 107, "highest_NQR_line_MHz": 17.8}, "Sb": {"Vzz_1e21_V_per_m2": -5.54, "asymmetry": 0.76, "isotope": "121Sb", "quadrupole_coupling_size_MHz": 72.8, "highest_NQR_line_MHz": 20.0}}}, "structure": {"cell": {"a": 7.091, "b": 4.199, "c": 7.28, "beta": 110.83}, "sites": [["Hg", "2e", 0.0026, 0.25, 0.2771], ["Bi", "2e", 0.3626, 0.25, 0.0363], ["Sb", "2e", 0.6192, 0.25, 0.4587]], "relaxed_in": "r²SCAN+rVV10", "starting_structure": "a calculated one from the Alexandria database"}, "ground_state": {"method": "r²SCAN+rVV10", "program": "dft", "energy_above_hull_meV_per_atom": null, "magnetic_order": "none"}, "notes_on_the_results": {"notes": ["The gradients are for atoms at rest. Vzz is the tensor's principal value of largest size. A coupling is the size of eQVzz/h, for the isotope's tabulated quadrupole moment Q (Stone, IAEA, INDC(NDS)-0833, 2021, and for Bi arXiv:2503.19488).", "By Löwdin's projections in the DFT code, Bi's p orbital along the axis of Vzz holds 1.03 electrons, and the two across it 1.07 each on average. These counts move charge from anions to cations, so they compare only between sites with like neighbours, and to about 0.03 electron. In our tests an imbalance of under 0.2 electron followed the gradient poorly.", "At Hg and Sb, a coarser mesh of k-points may change the gradient by up to a quarter, or by 0.04 × 10²¹ V/m² where it is small.", "The remaining notes are on the crystal's structure and ground state.", "Spin–orbit coupling takes the ground state's density of states at the Fermi level from 0.19 to 0.23 per eV per atom."]}, "run_times": {"this_property": ["r²SCAN+rVV10 single point with electric field gradients (6 atoms, 1,920 k-points): 30 s on 16 vCPUs (Intel Xeon).", "r²SCAN+rVV10 single point with electric field gradients on a coarser k-mesh as a check (6 atoms, 960 k-points): 86 s on 4 vCPUs (Intel Xeon).", "r²SCAN+rVV10 single point (6 atoms, 432 k-points): 13 s on 16 vCPUs (AMD EPYC).", "Together these used 17 vCPU-minutes."]}}